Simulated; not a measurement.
{"formula": "CsLaZnTe3", "space_group": "Cmcm", "property": "effective masses", "method": {"name": "r²SCAN+rVV10 without spin–orbit coupling or phonons, as the bare bands' conductivity masses, averaged over each edge's carriers at 300 K", "program": "The DFT code and BoltzTraP2 26.3.1", "known_error": "In our tests against HSE06 with spin–orbit coupling, r²SCAN's mean masses were 8% off for the electrons of 12 semiconductors and 13% off for the holes of nine, which were mostly too light."}, "notes": ["A carrier's mass is the harmonic mean over directions.", "The distance to the next band is the least at one k-point, among the states within 0.1 eV of the edge.", "Spin–orbit coupling on its heavy atoms can change the masses markedly.", "The remaining notes are on the crystal's structure and ground state.", "The gap in r²SCAN+rVV10 is typically 20 to 30% too narrow, by our tests.", "With spin–orbit coupling a gap in r²SCAN+rVV10 is usually too narrow, so it needn't be nearer the real one than the gap without."], "structure": {"cell": {"a": 4.548, "b": 16.606, "c": 12.138}, "sites": [["Cs", "4c", 0, 0.2582, 0.25], ["La", "4a", 0, 0, 0], ["Zn", "4c", 0, 0.5414, 0.25], ["Te", "4c", 0, 0.9426, 0.25], ["Te", "8f", 0, 0.3723, 0.5671]], "relaxed_in": "r²SCAN+rVV10", "starting_structure": "a measured one from the Crystallography Open Database"}, "values": {"electron_mass_mₑ": 0.59, "electron_masses_by_direction_mₑ": {"along a": 0.28, "along c": 0.78, "along b": 3.5}, "electron_density_of_states_mass_mₑ": 0.87, "effective_density_of_conduction_states_at_300_K_per_cm3": 2.1e+19, "conduction_bottom_at": "Γ", "distance_to_the_next_conduction_band_eV": 0.16, "hole_mass_mₑ": 0.67, "hole_masses_by_direction_mₑ": {"along a": 0.26, "along b": 2.3, "along c": 5.0}, "hole_density_of_states_mass_mₑ": 1.2, "effective_density_of_valence_states_at_300_K_per_cm3": 3.3e+19, "valence_top_at": "Γ", "distance_to_the_next_valence_band_eV": 0.0}, "ground_state": {"method": "r²SCAN+rVV10", "program": "dft", "energy_above_hull_meV_per_atom": 0, "magnetic_order": "none"}, "run_times": {"this_property": ["r²SCAN+rVV10 single point with band energies, 6 runs (12 atoms, 24 k-points): from 10 s (bands at 28 k-points) to 34 s (bands at 320 k-points) on 16 vCPUs (AMD EPYC), summing to 2.2 min.", "BoltzTraP2, band interpolation and Boltzmann transport (12 atoms, 8 bands, 422 irreducible k-points): 12 s on 4 vCPUs (AMD EPYC).", "Together these used 36 vCPU-minutes."]}}